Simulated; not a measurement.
{"formula": "GaAlAs2", "space_group": "P-4m2", "property": "a dopant's or impurity's charge states, levels and formation energy", "of": {"defect": "Sr on Al's site"}, "series": ["Guests on Al's site in GaAlAs2 (P-4m2)", "Sr on Al's site in different crystals"], "results": {"r²SCAN": {"method": {"name": "r²SCAN supercell at one k-point, searched from several starting structures in PBEsol, corrected for its size, and set against HSE06's band edges, with the energies of the states that are stable or nearly so from a larger supercell of 96 atoms at four k-points", "program": "VASP 6.6.1 for the supercells and the alignment of the band edges, and our DFT code for the host's permittivities, gap in HSE06 and competing phases, with our own scripts for the search, the relaxations and the size correction", "known_error": "As it's run here, 23 levels of single acceptors were 0.20 eV from measured ones on average, or 48% of their mean depth, and mostly too deep. It gave no value for 1 more, which may be the harder ones. The tests of the method as it's run here weren't blind: the calculation, and our rules for which values count, were refined after results on those cases had been seen, though nothing was fitted to them. With earlier builds and no larger supercell, a blind test missed our pass mark on 15 acceptors, whose depths were 0.20 eV from measured ones on average (75% of the mean depth), and mostly too large. Localised holes have come out as much as 0.8 eV too deep, which for Zn in Ga₂O₃ was 108% of the measured depth. Formation energies were checked only for 8 interstitial 3d metals in Si, and were 0.43 eV (16%) from measured ones on average, and mostly too low.", "formation_energies": "They are VASP's, all raised by 0.01 eV, which is our DFT code's difference from it on single points at a charge of −1, each with its own elements. That is because VASP's PAW files here are lighter."}, "values": {"host_band_gap_in_HSE06_eV": 1.85, "stable_charges": [0, -1], "further_charges_may_be_stable": true, "transition_levels": [{"charges": "0/-1", "rests_on": "the carrier's orbital in the distorted cell without it, which avoids self-interaction", "above_valence_band_eV": 0.71, "below_conduction_band_eV": 1.13}], "formation_energy_with_fermi_level_at_valence_band_top_eV": {"+1": 3.14, "0": 2.99, "-1": 3.7}, "formation_energy_with_fermi_level_in_mid_gap_eV": 2.78, "growth_for_these_energies": {"favours_the_defect": "most", "chemical_potentials_from_elements_at_0_K_eV": {"Sr": -2.57, "Al": -1.14}, "in_equilibrium_with": ["solid AlAs from the Materials Project", "solid SrAs₃ from the Materials Project", "solid Sr₃Al₂As₄ from the Materials Project"]}, "unpaired_electrons": {"0": 1, "-1": 0}}, "bader_charges": {"method": "Bader's partition of r²SCAN's density in our DFT code, on VASP's structures and spins, in units of e. They are usually much smaller than formal charges.", "by_the_cell's_charge": {"−1": {"guest": 1.4, "atom_that_it_replaces": 2.11, "nearest_neighbours": [{"element": "As", "count": 4, "mean_charge": -1.36, "in_the_perfect_crystal": -1.45}]}}}, "second_code": {"method": "Our DFT code repeated the stable states in r²SCAN as single points on VASP's structures and spins, with its own PAW files and its own energies of the elements. It then searched each for a lower electronic state, with the spin free and the atoms held. The structures, the band edges, any change in a larger supercell and any hydrogen-like estimate are taken from the first calculation, so those aren't checked. For a localised carrier only the closed shell at its structure was repeated, since its energy is taken from that.", "levels_above_valence_band": {"(0/−1)": {"VASP_eV": 0.71, "dft_eV": 0.71, "difference_as_percent_of_the_gap": -0.3}}, "formation_energy_from_the_elements_in_mid_gap": {"VASP_eV": 1.35, "dft_eV": 1.35, "difference_as_percent": 0.5}, "search_by_charge": {"−1": "It found no state more than 0.05 eV lower."}}}, "HSE06": {"method": {"name": "HSE06 supercell at one k-point, with the atoms relaxed from where r²SCAN left them after a search in PBEsol, and corrected for its size, with r²SCAN's changes of energy in a larger supercell of 96 atoms at four k-points", "program": "Our DFT code, after the semilocal runs in VASP 6.6.1, with our own scripts for the search, the relaxations and the size correction", "known_error": "As it's run here, 22 levels of single acceptors were 0.12 eV from measured ones on average, or 29% of their mean depth. It gave no value for 2 more, which may be the harder ones. The tests of the method as it's run here weren't blind: the calculation, and our rules for which values count, were refined after results on those cases had been seen, though nothing was fitted to them. It usually binds a localised hole less deeply than the study in r²SCAN does."}, "values": {"host_band_gap_eV": 1.85, "stable_charges": [0, -1], "further_charges_may_be_stable": true, "transition_levels": [{"charges": "0/-1", "above_valence_band_eV": 0.6, "below_conduction_band_eV": 1.25}]}}, "DD-RSH-CAM": {"method": {"name": "DD-RSH-CAM supercell at one k-point, with the atoms relaxed from where r²SCAN left them after a search in PBEsol, and corrected for its size, with r²SCAN's changes of energy in a larger supercell of 96 atoms at four k-points", "program": "Our DFT code, after the semilocal runs in VASP 6.6.1, with our own scripts for the search, the relaxations and the size correction", "known_error": "As it's run here, 20 levels of single acceptors were 0.53 eV from measured ones on average, or 122% of their mean depth, and mostly too deep. We count that as a miss. It gave no value for 4 more, which may be the harder ones. The tests of the method as it's run here weren't blind: the calculation, and our rules for which values count, were refined after results on those cases had been seen, though nothing was fitted to them. Localised holes have come out over 1 eV too deep, which for Li in MgO is over 150% of the measured depth."}, "values": {"host_band_gap_eV": 2.01, "stable_charges": [1, 0, -1], "further_charges_may_be_stable": true, "transition_levels": [{"charges": "+1/0", "above_valence_band_eV": 0.02, "below_conduction_band_eV": 1.99}, {"charges": "0/-1", "above_valence_band_eV": 0.69, "below_conduction_band_eV": 1.33}]}}}, "formation_energy_from_the_elements_in_mid_gap": {"about": "The guest comes from its element at 0 K, and any atom that it replaces returns to its own, so no compound limits their chemical potentials. The Fermi level is in the middle of HSE06's gap, and each method has its own lowest charge there. The elements have r²SCAN's structures and magnetic orders in each method, but for weak moments and moves worth under 0.05 eV, and any change that r²SCAN found in a larger supercell is added in each. Unless it's noted otherwise, the r²SCAN and rev-vdW-DF2 values are VASP's, shifted by our DFT code's difference from it on single points in r²SCAN. The HSE06 value comes from the same code and supercells as its levels, with no dispersion forces. The rev-vdW-DF2 value comes from single points in VASP on r²SCAN's structures and spins, at each charge within 0.5 eV of the lowest in r²SCAN. HSE06's and rev-vdW-DF2's formation energies haven't been checked against measurements.", "r²SCAN": {"program": "VASP, shifted towards our DFT code", "charge": -1, "energy_eV": 1.35}, "HSE06": {"program": "our DFT code", "charge": -1, "energy_eV": 1.52, "by_charge_with_fermi_level_at_valence_band_top_eV": {"0": 1.84, "−1": 2.44}}, "rev-vdW-DF2": {"program": "VASP, shifted towards our DFT code", "charge": -1, "energy_eV": 1.37}, "agreement": {"on_the_sign": "they agree", "spread_eV": 0.17, "spread_as_percent_of_the_mean_size": 12}}, "explaining_quantities": {"about": "These are for the first supercell, and the charges that came out stable, except those whose energy is only an estimate. Each functional relaxes from the last one's structure, and stops once it's predicted to gain under 8 meV more (16 in r²SCAN, after its first step), so distances may be a few hundredths of an Å off its own minimum, or still the last one's. One k-point can split bonds that should be equal, by as much as 6% for a soft centre in a narrow gap, and so a splitting of that size doesn't show a real distortion. A guest's move off its site may be false too. Orbitals are Kohn–Sham ones at the supercell's one k-point, which misses the band edges, and count from that functional's own valence-band top with no correction for the cell's charge, so they aren't transition levels. The nearest atoms needn't all be bonded.", "host_band_edges_on_r²SCAN's_structure_with_the_mean_potentials_aligned": {"r²SCAN": {"valence_band_top_eV": 0.0, "conduction_band_bottom_eV": 1.45}, "HSE06": {"valence_band_top_eV": -0.2, "conduction_band_bottom_eV": 1.65}}, "host_static_permittivity_in_r²SCAN_principal_values": [11.8, 11.8, 11.8], "r²SCAN": {"moments_and_shares": "within VASP's atomic spheres", "nearest_atoms_of_the_replaced_atom_Å": {"As": [2.45, 2.45, 2.46, 2.45]}, "by_charge": {"0": {"nearest_atoms_Å": {"As": [2.84, 2.85, 2.87, 2.9]}, "guest_off_its_site_Å": 0.53, "largest_move_of_a_host_atom_Å": 0.89, "percent_of_the_trapped_carrier_on_the_guest": 10}, "-1": {"nearest_atoms_Å": {"As": [2.87, 2.88, 2.89, 2.9]}, "guest_off_its_site_Å": 0.61, "largest_move_of_a_host_atom_Å": 1.05, "the_cell's_moment_μB": 0, "highest_filled_orbital": {"eV": 0.3, "percent_on_the_guest": 8}, "lowest_empty_orbital": {"eV": 2.07, "percent_on_the_guest": 4}}}}, "HSE06": {"moments_and_shares": "Hirshfeld's and Voronoi's, in our DFT code", "nearest_atoms_of_the_replaced_atom_Å": {"As": [2.45, 2.45, 2.46, 2.45]}, "by_charge": {"0": {"nearest_atoms_Å": {"As": [2.84, 2.84, 2.91, 2.92]}, "guest_off_its_site_Å": 0.69, "largest_move_of_a_host_atom_Å": 0.78, "the_cell's_moment_μB": 1, "moment_on_the_guest_μB": 0.07, "highest_filled_orbital": {"eV": 0.09, "percent_on_the_guest": 4}, "lowest_empty_orbital": {"eV": 0.79, "percent_on_the_guest": 6}}, "-1": {"nearest_atoms_Å": {"As": [2.88, 2.89, 2.89, 2.89]}, "guest_off_its_site_Å": 0.6, "largest_move_of_a_host_atom_Å": 1.03, "the_cell's_moment_μB": 0, "highest_filled_orbital": {"eV": 0.23, "percent_on_the_guest": 6}, "lowest_empty_orbital": {"eV": 2.45, "percent_on_the_guest": 3}}}}, "DD-RSH-CAM": {"moments_and_shares": "Hirshfeld's and Voronoi's, in our DFT code", "nearest_atoms_of_the_replaced_atom_Å": {"As": [2.45, 2.45, 2.45, 2.45]}, "by_charge": {"+1": {"nearest_atoms_Å": {"As": [2.92, 2.93, 2.94, 2.96], "Ga": [3.57], "Al": [3.57]}, "guest_off_its_site_Å": 0.84, "largest_move_of_a_host_atom_Å": 1.15, "the_cell's_moment_μB": 0, "highest_filled_orbital": {"eV": -0.16, "percent_on_the_guest": 3}, "lowest_empty_orbital": {"eV": 1.29, "percent_on_the_guest": 5}}, "0": {"nearest_atoms_Å": {"As": [2.83, 2.83, 2.94, 2.94]}, "guest_off_its_site_Å": 0.71, "largest_move_of_a_host_atom_Å": 0.79, "the_cell's_moment_μB": 1, "moment_on_the_guest_μB": 0.07, "highest_filled_orbital": {"eV": 0.11, "percent_on_the_guest": 4}, "lowest_empty_orbital": {"eV": 0.94, "percent_on_the_guest": 6}}, "-1": {"nearest_atoms_Å": {"As": [2.88, 2.88, 2.89, 2.89]}, "guest_off_its_site_Å": 0.61, "largest_move_of_a_host_atom_Å": 1.04, "the_cell's_moment_μB": 0, "highest_filled_orbital": {"eV": 0.25, "percent_on_the_guest": 6}, "lowest_empty_orbital": {"eV": 2.52, "percent_on_the_guest": 3}}}}}, "structure": {"host": {"relaxed_in": "r²SCAN", "relaxed_by": "our DFT code", "cell": {"a": 4.014, "c": 5.669}, "sites": [["Ga", "1a", 0, 0, 0], ["Al", "1c", 0.5, 0.5, 0.5], ["As", "2g", 0, 0.5, 0.2507]], "starting_structure": "an ordered model of a disordered alloy, made by putting other elements into a structure from the Materials Project or the Crystallography Open Database and relaxing it with the learned potential PET-OMat"}, "defect_in_r²SCAN": {"supercell_vectors_Å": [[-4.014, -8.028, -5.669], [4.014, -8.028, 5.669], [-8.028, 4.014, 5.669]], "the_16_nearest_atoms_from_the_guest_by_charge_Å": {"0": [["As", -0.17, -2.32, 1.63], ["As", 2.07, 0.45, -1.9], ["As", -0.13, 2.59, 1.23], ["As", -2.24, 0.37, -1.8], ["Ga", 1.98, -1.68, 2.66], ["Al", -0.12, -3.75, -0.36], ["Ga", -2.31, -1.68, 2.69], ["Al", 3.9, 0.44, -0.34], ["Ga", 1.88, 2.49, 2.55], ["Ga", 1.91, -1.57, -3.2], ["Ga", -2.15, 2.47, 2.55], ["Ga", -2.19, -1.58, -3.17], ["Al", -4.17, 0.39, -0.38], ["As", 3.86, -1.59, 1.08], ["As", 1.86, 0.43, 3.92], ["As", 1.89, -3.57, -1.74]], "-1": [["As", -0.02, 2.6, 1.23], ["As", 2.12, 0.55, -1.88], ["As", -2.18, 0.5, -1.83], ["As", -0.06, -2.33, 1.71], ["Al", -0.04, -3.63, -0.3], ["Ga", 2.04, -1.58, 2.63], ["Ga", -2.16, -1.54, 2.63], ["Al", 3.98, 0.54, -0.36], ["Ga", 2.01, -1.46, -3.2], ["Ga", -2.13, -1.5, -3.16], ["Ga", 1.96, 2.58, 2.57], ["Al", -4.09, 0.5, -0.39], ["Ga", -2.05, 2.59, 2.53], ["As", -2.02, -3.46, -1.68], ["As", 1.95, -3.47, -1.74], ["As", 3.95, -1.48, 1.07]]}}}, "notes": {"on all the methods": ["Charges from +1 to −1 were calculated, in a supercell of 48 atoms whose images lie 10.6 Å apart. There, at one mean-value k-point, away from Γ, VASP relaxed 55 defect structures with PBEsol, and then, with r²SCAN, the best at each charge that the defect held. A relaxation stops, often at its first step in the second functional, once it is predicted to gain under 4 meV more in the first or 8 meV in the second (16 after its first step), and that gain is counted. One that runs out of steps may have up to 50 meV left. The size correction (after Kumagai and Oba) uses a static permittivity of 11.8. Of the structures in PBEsol, 36 began from random distortions, at charges of +1, 0 and −1. Where PBEsol left other forms near the best there, the lowest few were relaxed in r²SCAN too. Last, five in PBEsol began from the best structure of a nearby charge. That stage found no clearly lower state that is counted. Since the first supercell's size can decide between close structures, three more of them, at a charge of −1, were relaxed in r²SCAN in a larger one too. No clearly lower state came of that.", "Only the nearest neighbours are listed, so longer bonds may be left out.", "Every value leaves out spin–orbit coupling, which in r²SCAN narrows the host's gap by 0.10 eV (7%).", "The host was relaxed with its symmetry kept. On a coarser k-mesh that both codes took, VASP's gap with the supercell's PAW files differs from our DFT code's in HSE06 by −0.003 eV (−0.2%), and in DD-RSH-CAM by −0.003 eV (−0.2%).", "DD-RSH-CAM's share of exact exchange comes from the electronic permittivity in r²SCAN, and wasn't made self-consistent. Fitted to the screening in the random-phase approximation on r²SCAN's bands, its inverse range is 1.20 Å⁻¹.", "The search can still miss a lower structure. In 91 settled defects of a random sample, twelve further random starting structures at each charge that they held lowered the least energy at some Fermi level by over 0.1 eV in 11, in r²SCAN's first supercell. The median of those falls was 0.4 eV (17% of the gap), and the largest 1.9 eV. Counting unstable charges too, 27 of 424 states fell by over 0.1 eV. This record's values include no such further random structures.", "To scale any error here, 0.1 eV is 5.4% of this crystal's gap in HSE06. The tests and other runs of ours that the methods' notes cite mostly used earlier builds of the programs."], "on r²SCAN": ["Aligned by the mean electrostatic potential, HSE06's valence-band top lies 0.20 eV below r²SCAN's, and its conduction-band bottom 0.19 eV above r²SCAN's, whose gap is 1.45 eV with the supercell's settings. Unless it is said below, a deep level stays put while those edges move, so its depth changes by that edge's shift.", "With r²SCAN, VASP also relaxed the states that are stable or nearly so in a larger supercell, of 96 atoms whose images lie 13.9 Å apart, and corrected them likewise. That changed their energies by +0.22 eV at +1, +0.13 eV at 0, +0.03 eV at 0 with the hole trapped and +0.05 eV at −1. In that cell they and the perfect crystal were last relaxed with four k-points in place of one, which by itself changed their energies by up to 0.07 eV, except that a state with a trapped or a widely spread carrier kept one, and takes that change from a state without it. The results include those changes, while the structures and the relaxation that follows a capture are the first cell's. Any other charge takes the change of the nearest one that was repeated without a trapped carrier. Counting from the valence-band top, the first cell alone gave (+1/0) unsettled at 0.04 eV; (0/−1) at 0.69 eV.", "At the level (0/−1) the hole is localised on a single As (one with 1 Al, 2 Ga and 1 Sr neighbours), though it is at the point of spreading. Its energy is taken from the orbital that it empties, in the distorted cell with that orbital filled, since r²SCAN would spread it out, and moves with the valence-band top from r²SCAN to HSE06. It isn't known whether the defect can turn positive, since no starting structure put a second hole into the first one's distortion.", "At a charge of −1, it has 4 As at 2.89 Å, where Al had 4 As at 2.45 Å, and lies 0.6 Å off the site, and one As atom has moved 1.0 Å away from the defect's site. At a charge of 0 the defect has the localised hole. 44% of its orbital is on one As, with 10% on one Sr and 7% on another As nearby. The first As's bond to Al, of 2.39 Å, lengthens by 0.06 Å, its 2 bonds to Ga, of 2.42 Å, lengthen by 0.05 Å, and its bond to Sr, of 2.90 Å, shortens by 0.06 Å.", "At a charge of +1 it or the atoms near it can rearrange, but the best such structure that was found misses being stable by 0.15 eV where it comes nearest: it has 4 As at 2.91 to 3.00 Å, where Al had 4 As at 2.45 Å, and lies 0.8 Å off the site, and one As atom has moved 1.1 Å away from the defect's site, and two As have formed a bond of 2.62 Å.", "These energies put the crystal 4 meV per atom above its competing phases of other formulas, which is within the functional's error, so it is taken as level with them, which narrows the chemical potentials' range or fixes them.", "The following capture's numbers are only for information, and aren't settled, since the carrier is loosely trapped, and in an earlier test in GaN such a one's emission came out 0.8 eV too low, or 23% of its gap. At a charge of 0 the defect can capture an electron from the conduction-band bottom, which frees 1.13 eV. The atoms then move, by 3.0 amu^½ Å in mass-weighted distance, and give 0.26 eV to phonons, so the emission peaks at 0.88 eV. Of that relaxation, 0.06 eV is the correction for the cell's size, mostly for the ions' polarisation beyond it. The motion and its forces are only those within the cell. By the forces that set off that motion, the phonons' mean energy is 31 meV, and so the Huang–Rhys factor is 8.5. That makes the band 0.21 eV wide at half its height in the cold, and 0.29 eV at 300 K. The two states' parabolas cross 0.74 eV up, which is the classical barrier to capture without light. Any error in HSE06's gap passes into these energies.", "The supercell's shape and volume were held, and the strain around this Sr reaches its images, so the formation energies may be too high or too low.", "In GaN, two holes that spread as far over their neighbours as this one still came out about 0.2 eV too deep, or 6% of its gap, in the larger supercell.", "The chemical potentials rest on energies at 0 K in r²SCAN, by our DFT code, of the elements, the host and any competing phases, each relaxed within its symmetry and searched for lower magnetic states in small cells. Those phases were picked from lists of known and predicted crystals by earlier calculations and learned potentials' estimates, so one may have been missed. Unmeasured cells that seem to be only the host with a little of the guest weren't counted."], "on HSE06": ["Our DFT code then relaxed the perfect cell and five of the defect's structures in HSE06, on the same lattice. The perfect cell's atoms hardly moved. The valence-band top and the gap of 1.85 eV are HSE06's by our DFT code for the crystal's own cell, whose atoms were relaxed likewise, but on a k-mesh and with its symmetry kept. That hardly changed the gap.", "At each structure's end our DFT code searched for a lower electronic state, with the net spin free. The atoms were held in that search, so it can miss a state that is lower only once they have moved. For the states that count it found none more than 0.03 eV lower.", "With r²SCAN, VASP also relaxed the states that are stable or nearly so in a larger supercell, of 96 atoms whose images lie 13.9 Å apart, and corrected them likewise. That changed their energies by +0.22 eV at +1, +0.03 eV at 0 and +0.05 eV at −1. In that cell they and the perfect crystal were last relaxed with four k-points in place of one, which by itself changed their energies by up to 0.07 eV, except that a state with a trapped or a widely spread carrier kept one, and takes that change from a state without it. HSE06 wasn't run in that cell, and its energies at those charges are given the same changes. Any other charge takes the change of the nearest one that was repeated without a trapped carrier. Where its own hole is spread and not trapped, that state takes the change of the one without it.", "No positive state was found to be stable in the gap (but no starting structure put a second hole into the first one's distortion).", "Counting from the valence-band top, the study from r²SCAN's energies, in the same gap, has (0/−1) at 0.71 eV. That study's energy at a charge of 0 isn't plain r²SCAN's, whose self-interaction tends to spread a carrier. The trapped hole's energy is taken from its orbital, as calculated in the same structure without that carrier.", "At a charge of −1, it has 4 As at 2.89 Å, where Al had 4 As at 2.45 Å, and lies 0.6 Å off the site, and one As atom has moved 1.0 Å away from the defect's site. At a charge of 0, with one unpaired electron and 50% of the atoms' spin on two As, it has 4 As at 2.84 to 2.92 Å, where Al had 4 As at 2.45 Å, and lies 0.7 Å off the site, and 2 As atoms have moved 0.7 to 0.8 Å away from the defect's site.", "The defect's own relaxation in HSE06 gained 0.04 eV at +1, 0.01 eV at 0 and 0.01 eV at −1. With self-interaction taken out, the study in r²SCAN traps a hole 0.71 eV from the valence-band top, at a charge of 0. Methods can differ by half an eV or more on such a carrier, even on one structure.", "The atoms then move, by 7.6 amu^½ Å in mass-weighted distance, and give 0.26 eV to phonons, so the emission peaks at 0.98 eV. Of that relaxation, 0.04 eV is the correction for the cell's size, mostly for the ions' polarisation beyond it. The motion and its forces are only those within the cell. By the forces that set off that motion, the phonons' mean energy is 20 meV. That makes the band 0.17 eV wide at half its height in the cold, and 0.28 eV at 300 K. The two states' parabolas cross 0.91 eV up, which is the classical barrier to capture without light. Any error in HSE06's gap passes into these energies. Stiff modes rule the phonons' mean energy, and far softer ones the atoms' motion, so that Huang–Rhys factor can't be trusted. This hybrid's light, as it's calculated here, wasn't checked against measurement. This capture's relaxation rests on one k-point in the first supercell, and has no usable check on more. "], "on DD-RSH-CAM": ["Our DFT code then relaxed the perfect cell and five of the defect's structures in DD-RSH-CAM, on the same lattice. The perfect cell's atoms moved by up to 0.01 Å, which gained 0.01 eV, and the defect's structures were given the same moves beforehand. The valence-band top and the gap of 2.01 eV are DD-RSH-CAM's by our DFT code for the crystal's own cell, whose atoms were relaxed likewise, but on a k-mesh and with its symmetry kept. That narrowed the gap by 0.01 eV. DD-RSH-CAM's share of exact exchange falls from 100% at short range to 10% at long range, which is the inverse of the crystal's electronic permittivity, and is half way between at 0.4 Å.", "At each structure's end our DFT code searched for a lower electronic state, with the net spin free. The atoms were held in that search, so it can miss a state that is lower only once they have moved. For the states that count it found none more than 0.03 eV lower.", "With r²SCAN, VASP also relaxed the states that are stable or nearly so in a larger supercell, of 96 atoms whose images lie 13.9 Å apart, and corrected them likewise. That changed their energies by +0.22 eV at +1, +0.03 eV at 0 and +0.05 eV at −1. In that cell they and the perfect crystal were last relaxed with four k-points in place of one, which by itself changed their energies by up to 0.07 eV, except that a state with a trapped or a widely spread carrier kept one, and takes that change from a state without it. DD-RSH-CAM wasn't run in that cell, and its energies at those charges are given the same changes. Any other charge takes the change of the nearest one that was repeated without a trapped carrier. Where its own hole is spread and not trapped, that state takes the change of the one without it.", "Counting from the valence-band top, the study from r²SCAN's energies, in HSE06's gap of 1.8 eV, has (0/−1) at 0.71 eV. That puts (0/−1) 1.13 eV below HSE06's conduction-band bottom. That study's energy at a charge of 0 isn't plain r²SCAN's, whose self-interaction tends to spread a carrier. The trapped hole's energy is taken from its orbital, as calculated in the same structure without that carrier.", "At a charge of −1, it has 4 As at 2.88 Å, where Al had 4 As at 2.45 Å, and lies 0.6 Å off the site, and one As atom has moved 1.0 Å away from the defect's site. At a charge of 0, with one unpaired electron and 50% of the atoms' spin on two As, it has 4 As at 2.83 to 2.94 Å, where Al had 4 As at 2.45 Å, and lies 0.7 Å off the site, and 2 As atoms have moved 0.7 to 0.8 Å away from the defect's site. At a charge of +1, it has 4 As at 2.92 to 2.96 Å, where Al had 4 As at 2.45 Å, and lies 0.8 Å off the site, and one As atom has moved 1.1 Å away from the defect's site, and two As have formed a bond of 2.56 Å.", "The defect's own relaxation in DD-RSH-CAM gained 0.03 eV at +1, 0.01 eV at 0 and 0.01 eV at −1. With self-interaction taken out, the study in r²SCAN traps a hole 0.71 eV from the valence-band top, at a charge of 0. Methods can differ by half an eV or more on such a carrier, even on one structure.", "Of that relaxation, 0.04 eV is the correction for the cell's size, mostly for the ions' polarisation beyond it. The motion and its forces are only those within the cell. By the forces that set off that motion, the phonons' mean energy is 20 meV. That makes the band 0.17 eV wide at half its height in the cold, and 0.28 eV at 300 K. The two states' parabolas cross 1.1 eV up, which is the classical barrier to capture without light. Any error in DD-RSH-CAM's gap passes into these energies. Stiff modes rule the phonons' mean energy, and far softer ones the atoms' motion, so that Huang–Rhys factor can't be trusted. This hybrid's light, as it's calculated here, wasn't checked against measurement. This capture's relaxation rests on one k-point in the first supercell, and has no usable check on more. ", "No starting structure put a second hole into the first one's distortion, so a state with two may lie lower than any here, which would deepen its level or add one.", "The level (+1/0) lies so near the valence-band top that the charge +1 may not be stable.", "This Sr has no valence electron left to give once the defect's charge is −1, so at +1 the further holes are on the host's atoms."]}, "run_times": ["HSE06 single point, with a search for lower states, in our DFT code, 2 runs (48 atoms): 54 to 100 s each on 8 vCPUs (AMD EPYC).", "HSE06 relaxation, with a search for lower states, in our DFT code, 7 runs (48 atoms): 65 to 2,254 s each on 8 vCPUs (AMD EPYC, Intel Xeon).", "HSE06 band edges of the host in our DFT code (4 atoms): 5 s on 16 vCPUs (AMD EPYC).", "HSE06 relaxation of the host's own cell in our DFT code (4 atoms): 9 s on 8 vCPUs (AMD EPYC).", "HSE06 band edges of the host in our DFT code (4 atoms): 15 s on 8 vCPUs (Intel Xeon).", "DD-RSH-CAM single point, with a search for lower states, in our DFT code, 2 runs (48 atoms): 81 to 183 s each on 8 vCPUs (AMD EPYC).", "DD-RSH-CAM relaxation, with a search for lower states, in our DFT code, 7 runs (48 atoms): 120 to 1,095 s each on 8 vCPUs (AMD EPYC, Intel Xeon).", "DD-RSH-CAM band edges of the host in our DFT code (4 atoms): 6 s on 16 vCPUs (AMD EPYC).", "DD-RSH-CAM relaxation of the host's own cell in our DFT code (4 atoms): 11 s on 8 vCPUs (AMD EPYC).", "DD-RSH-CAM band edges of the host in our DFT code (4 atoms): 22 s on 8 vCPUs (Intel Xeon).", "HSE06 single point of a reference in our DFT code, 2 runs (1 atoms): 11 to 14 s each on 8 vCPUs (AMD EPYC, Intel Xeon).", "r²SCAN single point, with a search for lower states, in our DFT code, 3 runs (48 atoms): 27 to 57 s each on 8 vCPUs (AMD EPYC, Intel Xeon).", "r²SCAN single point of a reference in our DFT code, 2 runs (1 atoms): 2 s each on 8 vCPUs (AMD EPYC)."]}